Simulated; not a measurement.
{"formula": "Nb2RuB2", "space_group": "P4/mnc", "property": "plasma frequency and Fermi velocity", "method": {"name": "r²SCAN", "program": "The DFT code and BoltzTraP2 26.3.1", "known_error": "In our tests on 28 metals, its plasma frequencies missed the measured ones by 13% in the median and were mostly too high, most of all in the magnets Fe and FeSn, at 1.7 and 2.6 times the measured."}, "notes": ["BoltzTraP2 interpolated the bands from 1440 irreducible k-points. The sums over the Fermi surface are at 300 K, without spin–orbit coupling. The plasma frequency is Drude's, unscreened. All electrons are taken to have one mean free path λ, which isn't calculated. Correlations that make electrons heavier are left out."], "values": {"plasma_frequency_eV": 3.03, "rms_fermi_velocity_1e5_m_per_s": 2.86, "resistivity_times_mean_free_path_1e-16_ohm_m2": 16.6, "lowest_plasma_frequency_eV": 3.02, "highest_plasma_frequency_eV": 3.06, "resistivity_times_mean_free_path_along_best_axis_1e-16_ohm_m2": 16.4, "resistivity_times_mean_free_path_along_worst_axis_1e-16_ohm_m2": 16.7}, "structure": {"cell": {"a": 5.899, "c": 6.811}, "sites": [["Nb", "8h", 0.1667, 0.313, 0], ["Ru", "4e", 0, 0, 0.2792], ["B", "8g", 0.1122, 0.6122, 0.25]], "relaxed_in": "r²SCAN", "starting_structure": "a calculated one from the Open Quantum Materials Database"}, "ground_state": {"method": "r²SCAN", "program": "dft", "energy_above_hull_meV_per_atom": 33, "magnetic_order": "none"}, "notes_on_the_results": {"notes": ["The plasma frequency is 3.02 eV in the ab plane and 3.06 along c, with a root mean square of 3.03. On their own k-mesh, these sums have 0.51 states per eV and atom at the Fermi level.", "The resistivity times λ is 16.7 × 10⁻¹⁶ Ω m² in the ab plane and 16.4 along c, with a harmonic mean of 16.6."]}, "run_times": {"this_property": ["r²SCAN single point with band energies, 10 runs (20 atoms, 192 k-points): from 9 s (bands at 45 k-points) to 37 s (bands at 720 k-points) on 16 vCPUs (AMD EPYC), summing to 3.9 min.", "BoltzTraP2, band interpolation and Boltzmann transport, 5 runs (20 atoms): from 3 s (8 bands, 45 irreducible k-points) to 16 s (9 bands, 1,440 irreducible k-points) on 4 vCPUs (AMD EPYC), summing to 31 s.", "Together these used 64 vCPU-minutes."]}}